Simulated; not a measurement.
{"formula": "V4Zn5", "space_group": "I4/mmm", "property": "plasma frequency and Fermi velocity", "method": {"name": "r²SCAN", "program": "The DFT code and BoltzTraP2 26.3.1", "known_error": "In our tests on 28 metals, its plasma frequencies missed the measured ones by 13% in the median and were mostly too high, most of all in the magnets Fe and FeSn, at 1.7 and 2.6 times the measured."}, "notes": ["BoltzTraP2 interpolated the bands from 350 irreducible k-points. The sums over the Fermi surface are at 300 K, without spin–orbit coupling. The plasma frequency is Drude's, unscreened. All electrons are taken to have one mean free path λ, which isn't calculated. Correlations that make electrons heavier are left out.", "These are the figures of the magnetic order that is given, and can change much with that order."], "caution": "The crystal's structure or ground state is in some doubt; see the notes after the results.", "structure": {"cell": {"a": 8.728, "c": 3.244}, "sites": [["V", "8i", 0.3421, 0, 0], ["Zn", "2a", 0, 0, 0], ["Zn", "8h", 0.3304, 0.3304, 0]], "relaxed_in": "r²SCAN", "starting_structure": "a calculated one from the Materials Project"}, "values": {"plasma_frequency_eV": 3.58, "rms_fermi_velocity_1e5_m_per_s": 3.56, "resistivity_times_mean_free_path_1e-16_ohm_m2": 14.8, "lowest_plasma_frequency_eV": 2.74, "highest_plasma_frequency_eV": 4.84, "resistivity_times_mean_free_path_along_best_axis_1e-16_ohm_m2": 8.45, "resistivity_times_mean_free_path_along_worst_axis_1e-16_ohm_m2": 23.5}, "ground_state": {"method": "r²SCAN", "program": "dft", "energy_above_hull_meV_per_atom": 39, "magnetic_order": "antiferromagnetic"}, "notes_on_the_results": {"notes": ["The plasma frequency is 2.74 eV in the ab plane and 4.84 along c, with a root mean square of 3.58.", "The resistivity times λ is 23.5 × 10⁻¹⁶ Ω m² in the ab plane and 8.45 along c, with a harmonic mean of 14.8.", "The remaining notes are on the crystal's structure and ground state.", "DFT often gives a metal weak moments that the real one lacks, so this one's may not be real."]}, "run_times": {"this_property": ["r²SCAN single point with band energies, 3 runs (9 atoms, 768 k-points, spin-polarised): from 25 s (bands at 320 k-points) to 84 s (bands at 350 k-points) on 16 vCPUs, summing to 2.3 min.", "BoltzTraP2, band interpolation and Boltzmann transport, 2 runs (9 atoms, 10 bands): 5 s (121 irreducible k-points) and 8 s (350 irreducible k-points) on 4 vCPUs (AMD EPYC).", "Together these used 38 vCPU-minutes."]}}